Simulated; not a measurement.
{"formula": "YZr2Si2", "space_group": "P4/mbm", "property": "Bader charges", "method": {"name": "r²SCAN, with Bader's analysis of the density", "program": "our DFT code", "known_error": "In our tests on over 100 crystals, our DFT code's and VASP's mean charges of an element differed by 0.01 e in the median, and by about 0.3 e at most, in perchlorates, where our DFT code's match a calculation with all the electrons."}, "notes": ["A Bader charge is not an oxidation state: in a salt it's usually smaller, and in an alloy it also counts how the atoms share the space.", "Our own script averages the atoms' charges, and gives any maximum of the density on a bond between two like atoms of a non-metal or metalloid to those atoms.", "Electrons between the atoms, as in an electride, count as an atom's unless the density has a maximum there."], "values": {"mean_charges_e": {"Y": 1.28, "Zr": 1.05, "Si": -1.69}, "mean_basin_volumes_Å3": {"Y": 16.6, "Zr": 17.9, "Si": 23.7}}, "structure": {"cell": {"a": 7.341, "c": 3.71}, "sites": [["Y", "2a", 0, 0, 0], ["Zr", "4h", 0.1705, 0.6705, 0.5], ["Si", "4g", 0.3811, 0.8811, 0]], "relaxed_in": "r²SCAN", "starting_structure": "a calculated one from the Alexandria database"}, "ground_state": {"method": "r²SCAN", "program": "our DFT code", "energy_above_hull_meV_per_atom": 120, "magnetic_order": "none"}, "run_times": {"this_property": ["Our DFT code, r²SCAN single point with Bader charges (10 atoms, 448 k-points): 30 s on 4 vCPUs (Intel Xeon)."]}}